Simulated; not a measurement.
{"material": "amorphous SiO₂/largely crystalline HfO₂ with an oxide layer of 50% Sm and 50% V", "family": "dipole layers between amorphous silica and largely crystalline hafnia", "design": {"dopant": "Sm", "codopant": "V", "share": 50}, "added_cations_1e14_per_cm2": {"Sm": 3.63, "V": 3.63}, "method": "Learned potentials made this structure. NEP89 quenched the two films, and PET-MAD relaxed them, and then, with every mass set to 25 u, melted the middle of the stack at 5000 K, held it at 3200 K for 4.5 ps, cooled it to 1400 K in 9 ps and then to 100 K, and relaxed it. r²SCAN in our DFT code at 500 eV (PAW, Γ point, dipole correction) then relaxed it for up to 12 steps, towards 0.12 eV/Å. Atoms tagged 0 stayed where the potentials put them, and those tagged 2 moved as one body. The undoped stacks' and crystalline oxides' values were calculated beforehand in our DFT code, with the same PAW files. A threshold shift is the vacuum step of a blank, which is the same stack with a layer of HfO₂, less this stack's. The learned potential is poor for open 4f shells, so it melted Y in place of Sm, and only the DFT relaxation tells the two apart. There Sm is trivalent, with its 4f electrons held in the core, so their levels are left out of the gap.", "check_against_measurements": "This method missed its check: for six elements, differences between mean shifts were 0.32 V off, where 0.25 was allowed and predicting no change gives 0.44. That supports a large change's direction, and not its size. The other quantities are unchecked. No measured shift was compared for Sm. No measured shift was compared for V.", "limits": "There is no silicon channel, gate metal or fixed charge, and the layer was put at the interface by hand. The potentials have no explicit long-range electrostatics. PET-MAD's energies favour large dipoles more than r²SCAN's do, so it probably exaggerates differences between layers. The slab's free faces can set its gap. The melt's height is fixed by an assumed volume for each oxide, which the added thickness mostly repeats.", "note": "This is one small glass. Its step scatters from glass to glass by 0.6 to 1.2 V, depending on the layer, so only the mean of many is a prediction. A state's shares are as our DFT code divides it among the atoms, and another division would give other shares.", "caution": "Some of these results are doubtful; see the notes after them.", "zero_of_the_shifts": "The blank only adds HfO₂ to HfO₂, which should shift nothing, yet its vacuum step lies 0.26 ± 0.05 V from that of the stack with no layer, for an unknown cause. So the zero of these shifts is unsure by about that much, and those from the blank were mostly more negative than the measured ones. This layer's mean shift is negative from the blank and positive from the stack with no layer, so the calculation doesn't show which way it moves a threshold.", "threshold_shift_of_all_cells_V": {"mean": -0.241, "standard_error": 0.066, "cells": 127, "mean_from_the_stack_with_no_layer": 0.026}, "r2SCAN": {"vacuum_step_hafnia_less_silica_eV": -0.267, "slab_gap_eV": 2.481, "highest_filled_state_shares": {"O": 0.96, "Si": 0.0, "Hf": 0.02, "Sm": 0.02, "V": 0.01}, "lowest_empty_state_shares": {"O": 0.27, "Si": 0.0, "Hf": 0.03, "Sm": 0.01, "V": 0.69}, "threshold_shift_V": -1.41, "largest_force_left_eV_per_angstrom": 0.109, "dopants": {"Sm": {"effective_coordination_number": 5.31, "oxygen_bond_angstrom": 2.326, "share_of_its_oxygens_on_Si": 0.33, "share_of_its_oxygens_on_Hf": 0.67}, "V": {"effective_coordination_number": 3.93, "oxygen_bond_angstrom": 1.727, "share_of_its_oxygens_on_Si": 0.18, "share_of_its_oxygens_on_Hf": 0.71}}, "Si_O_Si_bridges": 44, "oxygens_on_one_Si": 8, "O_O_bonds": 0}, "structure_from_the_learned_potentials": {"cell_angstrom": [10.5, 10.5, 30.0], "elements": "O O O O Si O O Si Si Si O O Si O O O O Si Si O O O O O Si Si O Si O O O O O Si Si Si O Si Si Si Si O O O O O O Si O O O O O O O O O O Si Si Si O O Si O O Si O O O Si O O O Hf O O Hf O O O Hf O O Hf O Hf Hf O O O O Hf Hf Hf O O O Hf Hf O O O O O O O Hf Hf Hf Hf O O Hf Hf O O O O Hf O O Hf Hf O Hf O Hf O O O Hf O O O O O O Hf O O O O O O Sm Sm O O O O O V Sm V Sm O O V O O O O O O V O O", "tags": "010010111110011101101110100110101000000001110010011010100001000001101110212112121222212221121112211222222211111112221111121121121212121222221211111111111111111111111111", "positions_angstrom": [[6.782, 2.084, 7.686], [1.473, 7.502, 12.647], [2.41, 1.189, 8.483], [6.141, 0.869, 5.446], [0.2, 6.883, 11.973], [6.708, 7.78, 6.715], [4.362, 7.555, 12.563], [10.346, 1.389, 11.655], [9.569, 6.368, 9.281], [4.908, 9.012, 13.292], [2.334, 1.589, 20.897], [4.824, 8.987, 5.567], [7.979, 6.825, 7.133], [5.072, 2.309, 12.218], [4.663, 6.173, 10.132], [0.182, 6.937, 10.333], [10.348, 5.186, 8.368], [2.343, 0.466, 9.941], [8.088, 6.174, 11.731], [9.706, 1.882, 8.089], [1.287, 1.155, 10.95], [6.02, 8.344, 17.072], [8.48, 5.645, 10.255], [5.014, 4.557, 7.883], [5.159, 0.877, 11.33], [10.426, 5.354, 6.753], [1.465, 5.712, 6.301], [9.692, 4.129, 12.998], [2.086, 9.404, 9.552], [2.702, 5.34, 8.579], [10.083, 2.969, 11.956], [10.083, 3.88, 6.196], [9.502, 3.837, 14.546], [9.359, 0.531, 8.923], [7.016, 2.098, 6.073], [4.957, 0.007, 6.174], [5.346, 5.989, 5.625], [6.513, 0.741, 8.543], [1.21, 9.049, 8.207], [5.143, 7.518, 6.234], [9.977, 2.309, 6.542], [6.681, 6.918, 11.725], [10.21, 0.617, 13.068], [9.144, 7.242, 12.334], [9.336, 6.486, 6.257], [7.905, 10.429, 8.562], [3.712, 0.597, 10.739], [2.366, 6.455, 7.452], [0.948, 1.643, 6.207], [5.544, 10.079, 12.224], [6.146, 1.106, 10.082], [7.331, 5.355, 7.322], [5.992, 8.523, 14.365], [8.602, 1.874, 5.733], [3.993, 3.68, 10.26], [1.222, 7.476, 7.997], [6.362, 3.542, 5.673], [3.753, 7.246, 7.098], [2.174, 0.802, 6.887], [5.162, 6.428, 11.656], [5.979, 4.816, 6.603], [10.334, 9.829, 8.482], [5.356, 10.391, 7.772], [4.13, 4.898, 9.2], [1.809, 9.721, 6.859], [4.853, 1.899, 15.249], [4.121, 3.651, 11.894], [3.577, 0.885, 6.067], [9.323, 0.866, 10.504], [2.845, 3.933, 12.764], [9.014, 0.775, 14.199], [8.545, 7.534, 8.452], [7.567, 5.44, 22.727], [3.685, 7.347, 18.643], [2.315, 6.559, 23.024], [2.051, 9.26, 19.897], [1.512, 9.071, 17.276], [9.317, 1.308, 23.025], [0.76, 3.527, 16.861], [7.565, 7.966, 22.535], [7.794, 7.018, 18.955], [4.065, 3.975, 24.124], [4.057, 2.719, 22.541], [5.815, 7.932, 24.487], [2.315, 1.31, 23.025], [8.793, 2.131, 18.26], [5.817, 6.558, 23.019], [4.064, 9.224, 24.122], [2.318, 5.125, 24.554], [4.005, 4.104, 20.197], [5.778, 2.174, 18.539], [0.562, 7.966, 22.538], [7.863, 8.415, 20.321], [0.494, 2.289, 20.326], [4.176, 2.088, 20.176], [5.818, 5.124, 24.547], [0.563, 2.716, 22.543], [7.577, 10.377, 19.274], [2.371, 0.076, 18.218], [5.816, 1.308, 23.024], [9.316, 2.68, 24.495], [2.313, 7.932, 24.493], [5.815, 10.372, 24.55], [2.316, 10.374, 24.551], [4.065, 0.193, 22.732], [7.565, 2.716, 22.54], [1.996, 6.436, 15.737], [9.189, 3.13, 16.496], [7.55, 2.203, 19.937], [9.172, 5.366, 19.31], [3.862, 8.372, 20.419], [4.203, 10.333, 16.9], [9.267, 1.516, 20.903], [0.565, 9.221, 24.122], [7.566, 9.22, 24.12], [9.316, 10.371, 24.552], [8.271, 7.75, 15.926], [2.995, 2.309, 18.335], [5.13, 6.445, 20.591], [5.867, 9.964, 18.248], [9.671, 9.18, 19.817], [7.566, 0.191, 22.733], [1.938, 7.125, 17.524], [5.423, 3.297, 16.803], [9.315, 7.929, 24.49], [0.608, 7.894, 20.421], [5.94, 4.852, 15.559], [7.567, 3.974, 24.12], [5.888, 1.49, 20.967], [9.315, 5.123, 24.549], [8.721, 4.946, 17.376], [0.566, 3.972, 24.127], [4.114, 0.004, 19.398], [5.814, 2.683, 24.492], [0.178, 4.084, 19.753], [0.566, 0.189, 22.732], [0.568, 5.438, 22.733], [2.314, 2.683, 24.497], [9.318, 6.557, 23.02], [4.057, 7.968, 22.538], [7.233, 2.815, 16.067], [4.065, 5.442, 22.732], [8.336, 9.799, 14.382], [0.374, 6.774, 18.731], [9.34, 6.79, 20.939], [6.697, 3.384, 13.968], [6.91, 6.321, 17.0], [8.156, 4.778, 12.626], [7.785, 4.122, 19.989], [7.339, 10.367, 16.7], [2.385, 6.908, 20.941], [5.146, 4.922, 12.358], [4.301, 5.558, 19.389], [2.358, 5.878, 13.778], [2.327, 3.689, 17.416], [9.35, 0.044, 17.897], [5.392, 5.013, 18.171], [0.285, 5.327, 12.681], [7.275, 9.021, 15.556], [0.689, 1.01, 18.72], [5.842, 8.791, 20.007], [9.584, 1.198, 15.686], [7.906, 1.748, 13.548], [2.586, 5.155, 18.326], [3.431, 3.859, 16.174], [3.744, 0.562, 15.415], [3.73, 9.834, 14.07], [2.262, 1.041, 15.882]]}, "structure_after_r2SCAN": {"cell_angstrom": [10.5, 10.5, 30.0], "elements": "O O O O Si O O Si Si Si O O Si O O O O Si Si O O O O O Si Si O Si O O O O O Si Si Si O Si Si Si Si O O O O O O Si O O O O O O O O O O Si Si Si O O Si O O Si O O O Si O O O Hf O O Hf O O O Hf O O Hf O Hf Hf O O O O Hf Hf Hf O O O Hf Hf O O O O O O O Hf Hf Hf Hf O O Hf Hf O O O O Hf O O Hf Hf O Hf O Hf O O O Hf O O O O O O Hf O O O O O O Sm Sm O O O O O V Sm V Sm O O V O O O O O O V O O", "tags": "010010111110011101101110100110101000000001110010011010100001000001101110212112121222212221121112211222222211111112221111121121121212121222221211111111111111111111111111", "positions_angstrom": [[6.782, 2.084, 7.686], [1.502, 7.441, 12.626], [2.41, 1.189, 8.483], [6.141, 0.869, 5.446], [0.22, 6.83, 11.973], [6.708, 7.78, 6.715], [4.363, 7.525, 12.438], [10.398, 1.298, 11.622], [9.574, 6.372, 9.278], [4.95, 8.91, 13.222], [2.319, 1.18, 20.708], [4.824, 8.987, 5.567], [7.979, 6.825, 7.133], [5.04, 2.241, 12.145], [4.723, 6.148, 10.081], [0.171, 6.949, 10.33], [10.348, 5.186, 8.368], [2.382, 0.415, 9.916], [8.132, 6.07, 11.731], [9.706, 1.882, 8.089], [1.332, 1.085, 10.914], [6.002, 8.224, 16.925], [8.483, 5.622, 10.221], [5.014, 4.557, 7.883], [5.187, 0.792, 11.308], [10.426, 5.354, 6.753], [1.465, 5.712, 6.301], [9.774, 4.024, 12.949], [2.121, 9.363, 9.521], [2.702, 5.34, 8.579], [10.188, 2.873, 11.92], [10.083, 3.88, 6.196], [9.581, 3.679, 14.474], [9.359, 0.531, 8.923], [7.016, 2.098, 6.073], [4.957, 0.007, 6.174], [5.346, 5.989, 5.625], [6.513, 0.741, 8.543], [1.21, 9.049, 8.207], [5.143, 7.518, 6.234], [9.977, 2.309, 6.542], [6.688, 6.724, 11.789], [10.27, 0.413, 12.956], [9.157, 7.152, 12.351], [9.336, 6.486, 6.257], [7.905, 10.429, 8.562], [3.76, 0.488, 10.694], [2.366, 6.455, 7.452], [0.948, 1.643, 6.207], [5.616, 10.005, 12.189], [6.166, 1.1, 10.075], [7.331, 5.355, 7.322], [5.987, 8.327, 14.293], [8.602, 1.874, 5.733], [3.969, 3.642, 10.202], [1.222, 7.476, 7.997], [6.362, 3.542, 5.673], [3.753, 7.246, 7.098], [2.174, 0.802, 6.887], [5.155, 6.354, 11.623], [5.979, 4.816, 6.603], [10.334, 9.829, 8.482], [5.356, 10.391, 7.772], [4.13, 4.898, 9.2], [1.809, 9.721, 6.859], [4.882, 1.679, 15.088], [4.015, 3.525, 11.829], [3.577, 0.885, 6.067], [9.332, 0.846, 10.489], [2.712, 3.658, 12.67], [9.023, 0.543, 14.024], [8.545, 7.534, 8.452], [7.566, 5.001, 22.522], [3.764, 7.006, 18.462], [2.314, 6.12, 22.819], [2.045, 8.839, 19.701], [1.502, 8.755, 17.102], [9.316, 0.869, 22.82], [0.764, 3.229, 16.774], [7.564, 7.527, 22.33], [7.748, 6.651, 18.838], [4.064, 3.537, 23.919], [4.056, 2.28, 22.336], [5.815, 7.493, 24.282], [2.314, 0.872, 22.82], [8.811, 1.772, 18.072], [5.817, 6.119, 22.814], [4.064, 8.786, 23.917], [2.317, 4.686, 24.349], [4.082, 3.745, 20.02], [5.757, 1.725, 18.328], [0.562, 7.527, 22.333], [7.834, 8.068, 20.158], [0.485, 1.915, 20.137], [4.163, 1.729, 20.053], [5.818, 4.685, 24.343], [0.563, 2.278, 22.338], [7.611, 10.002, 19.057], [2.353, -0.284, 18.114], [5.816, 0.869, 22.819], [9.316, 2.242, 24.291], [2.312, 7.494, 24.288], [5.815, 9.933, 24.346], [2.316, 9.935, 24.347], [4.064, -0.246, 22.527], [7.564, 2.277, 22.335], [2.008, 6.091, 15.667], [9.219, 2.833, 16.376], [7.585, 1.808, 19.754], [9.156, 4.991, 19.143], [3.885, 8.011, 20.253], [4.118, 10.145, 16.777], [9.276, 1.113, 20.71], [0.565, 8.782, 23.918], [7.566, 8.782, 23.916], [9.316, 9.932, 24.347], [8.433, 7.969, 16.153], [2.939, 1.981, 18.242], [5.177, 6.099, 20.439], [5.82, 9.799, 18.145], [9.675, 8.783, 19.677], [7.566, -0.248, 22.529], [1.962, 6.807, 17.428], [5.464, 3.02, 16.664], [9.314, 7.49, 24.285], [0.596, 7.484, 20.251], [5.89, 4.627, 15.402], [7.567, 3.535, 23.916], [5.899, 1.082, 20.757], [9.314, 4.684, 24.345], [8.737, 4.67, 17.195], [0.566, 3.534, 23.922], [4.08, -0.346, 19.293], [5.814, 2.245, 24.287], [0.165, 3.715, 19.58], [0.566, -0.249, 22.528], [0.567, 4.999, 22.529], [2.314, 2.244, 24.292], [9.317, 6.118, 22.816], [4.056, 7.529, 22.333], [7.256, 2.607, 15.914], [4.064, 5.003, 22.528], [8.253, 9.614, 14.17], [0.361, 6.414, 18.539], [9.348, 6.37, 20.75], [6.678, 3.204, 13.79], [6.943, 6.149, 16.791], [8.232, 4.654, 12.564], [7.769, 3.731, 19.777], [7.171, 10.365, 16.462], [2.403, 6.494, 20.722], [4.908, 4.887, 12.347], [4.341, 5.219, 19.238], [2.532, 5.746, 13.661], [2.334, 3.365, 17.317], [9.415, -0.447, 17.613], [5.455, 4.704, 18.026], [0.318, 5.249, 12.588], [7.25, 8.978, 15.496], [0.669, 0.639, 18.539], [5.834, 8.502, 19.861], [9.585, 0.934, 15.508], [7.988, 1.572, 13.351], [2.605, 4.825, 18.235], [3.472, 3.548, 16.103], [3.711, 0.399, 15.281], [3.721, 9.686, 13.94], [2.227, 0.909, 15.647]]}, "notes_on_the_results": {"known_limit": "Where our DFT code holds a lanthanide's 4f shell in the core, it uses pslibrary's PAW files with an added f projector. That projector was set by agreement with VASP, so a repeat in VASP isn't wholly independent. "}, "run_times": ["melt and quench of 2 cells with the learned potential PET-MAD, 64 runs (168 atoms): 2,203 to 5,305 s each on 4 vCPUs (AMD EPYC, Intel Xeon).", "r²SCAN relaxation in our DFT code, 128 runs (168 atoms): 153 to 782 s each on 16 vCPUs (AMD EPYC, Intel Xeon).", "HSE06 single point in our DFT code, 4 runs (168 atoms): 536 to 917 s each on 16 vCPUs (AMD EPYC)."]}